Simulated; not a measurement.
{"formula": "Al2CrS4", "space_group": "I-4", "property": "Bader charges", "method": {"name": "r²SCAN, with Bader's analysis of the density", "program": "our DFT code", "known_error": "In our tests on over 100 crystals, our DFT code's and VASP's mean charges of an element differed by 0.01 e in the median, and by about 0.3 e at most, in perchlorates, where our DFT code's match a calculation with all the electrons."}, "notes": ["A Bader charge is not an oxidation state: in a salt it's usually smaller, and in an alloy it also counts how the atoms share the space.", "Our own script averages the atoms' charges, and gives any maximum of the density on a bond between two like atoms of a non-metal or metalloid to those atoms.", "The remaining notes are on the crystal's structure and ground state.", "r²SCAN can choose the wrong magnetic order, or give one to a crystal that really has none."], "caution": "The crystal's structure or ground state is in some doubt; see the notes after the results.", "values": {"mean_charges_e": {"Al": 2.35, "Cr": 1.24, "S": -1.48}, "mean_basin_volumes_Å3": {"Al": 5.2, "Cr": 14.2, "S": 32.2}}, "structure": {"cell": {"a": 5.701, "c": 9.43}, "sites": [["Al", "2a", 0, 0, 0], ["Al", "2c", 0, 0.5, 0.25], ["Cr", "2b", 0, 0, 0.5], ["S", "8g", 0.2265, 0.2494, 0.1253]], "relaxed_in": "r²SCAN", "starting_structure": "a calculated one from the Alexandria database"}, "ground_state": {"method": "r²SCAN", "program": "our DFT code", "energy_above_hull_meV_per_atom": 64, "magnetic_order": "antiferromagnetic"}, "notes_on_the_results": {"notes": ["The remaining notes are on the crystal's structure and ground state.", "Another structure of this formula, one from the Materials Project in space group Imma, lies 31 meV per atom below the crystal.", "Without a U, the gap in r²SCAN of a compound with moments on an open d shell can be several times too narrow."]}, "run_times": {"this_property": ["Our DFT code, r²SCAN single point with Bader charges (14 atoms, 128 k-points, spin-polarised): 50 s on 16 vCPUs (AMD EPYC)."]}}